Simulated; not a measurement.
{"film": "amorphous CaMgSi₂O₆", "guest": "Sc", "method": "Plane-wave PAW DFT in our DFT code, at Γ, in fixed periodic cells with one added atom of the guest. Many starts were proposed by a learned potential, and r²SCAN found every structure here, with a cutoff of 330 eV, coarse grids and a held total spin. Energies are single points at those structures, with a free spin and the program's search for lower electronic states, in r²SCAN, r²SCAN+rVV10 and PBEsol at 570 eV, and in HSE06 and DD-PBE0 at 510 eV. (The cutoffs are smooth, and the program's warnings quote their upper ends, 10% higher.) Another method may prefer another site, spin or path than r²SCAN's. DD-PBE0 is PBE0 with 1/ε∞ of exact exchange, here 0.38. A full shell with a wide gap was tested for a magnetic state only in r²SCAN. There is no spin–orbit coupling, and no thermal or zero-point term. A cell's highest filled and lowest empty Kohn–Sham levels are given where they lie at the guest, shifted for its images, which can put them outside the gap.", "cells": "The film is modelled by 6 periodic cells, with no surface, which were chosen from 8 for a low energy, a wide gap and few dangling bonds. First the learned potential PET-MAD-S 1.6 quenched them from the melt at a median rate of about 70 K/ps, with springs to keep hot anions from pairing. r²SCAN, in an earlier build of our DFT code, then aged each by keeping whichever of over 100 local disturbances lowered it, and r²SCAN+rVV10 relaxed it to zero stress. This record uses 2 of them.", "check_against_measurements": "We found no measured energy of solution or charge level to check these against. Ten ions' bonds in silica, two silicate glasses and As₂Se₃ were a mean of 3.7% from those in X-ray absorption, and mostly too long, which missed our mark of 3%. The measured ions have compensating charges nearby, which these lack, and six are in a glass of another composition.", "known_errors": "Cells scatter by a median 0.14 eV, and in 10 trials another seed's first search moved the stablest energy by a mean of 0.15 eV (each about 6% of a typical one), and at worst by 0.65 eV. In cells four times as large, 9 energies at charge +1 moved by a mean of 0.02 eV (about 1%), 16 at +2 by 0.10 eV (2%), and 10 at higher charges by 0.25 eV (5%), and at worst by 0.53 eV. About a tenth of charged sites have a potential that is centred away from the guest, and can be further off. VASP's r²SCAN, at the same structures, differed from 21 energies of solution by a mean of 0.04 eV (1.5%). A search twice as hard found a site over 0.1 eV lower for 16 of 81 charges, and ended that much higher for 3. Real films have rarer and deeper sites, and other defects, than a few small cells do, and their density may differ.", "film_alone": {"atoms_in_a_cell": {"Ca": 11, "Mg": 11, "O": 66, "Si": 22}, "density_g_per_cm3": 2.88, "r²SCAN_permittivity_at_Γ_as_a_median_of_three_cells": {"static": 7.91, "optical": 2.63}, "gap_at_Γ_eV": {"r²SCAN": 4.8, "r²SCAN+rVV10": 4.7, "PBEsol": 4.13, "HSE06": 5.9, "DD-PBE0": 7.95}}, "definitions": "An energy of solution is that of moving one atom from its own crystal (hcp Sc, relaxed in each semilocal method on a dense mesh), or from the vacuum, to the lowest site found in a cell. Any electrons go to or from the middle of that method's gap. A real contact sets another Fermi level, and each eV higher adds the charge × 1 eV, so a negative energy needn't mean that the metal dissolves. A charge is the whole cell's, and needn't be the guest's oxidation state. Its images are corrected by Kumagai and Oba's scheme. Charges from 0 to +3 were tried. A learned potential relaxed over 100 starts in a cell, in its voids and its bonds, and at each charge r²SCAN relaxed the lowest few and some others. In cell 1 r²SCAN also started from low sites found there for Ti, Mn and La. In cell 2 r²SCAN also started from low sites found there for Mo, Au and Co. The guest replaces no atom, so a slow reaction with the film could end lower. A charge has values only if r²SCAN leaves no loose electron, hole or spin in the film in at least half of the cells, though the film's own bonds may take up or give a pair of electrons. A level under 0 or over the gap lies in a band. Two of the film's atoms count as bonded up to 0.33 Å over their covalent radii's sum, unless both are Si, Ge, B or P and they share two or more N, O or C neighbours. A bond is listed as broken or made only if their distance also changes by over 0.5 Å, and a metal's contacts with metals, Si or Ge aren't listed.", "references'_moments_μB": {"the_free_atom": 1.0, "an_atom_of_its_crystal": {"r²SCAN": 0.7, "r²SCAN+rVV10": 0.7, "PBEsol": 0.0}}, "methods_agree_on": {"the_sign_from_its_crystal": true, "the_sign_from_the_free_atom": true}, "doubts": ["Some of these results are doubtful; see the notes after them."], "notes_on_the_results": {"doubts": ["At charge +2 in cell 1, in r²SCAN, r²SCAN+rVV10, PBEsol, HSE06 and DD-PBE0, an electron lies in the film, away from the guest.", "At charge +2 in cell 1, the program questions the state or energy in HSE06 and DD-PBE0 (gap_may_close)."]}, "run_times": ["the guest's starting places, by geometry alone, 2 runs: 9 to 12 s each on 4 vCPUs (AMD EPYC 9755).", "relaxations with a learned potential, and not DFT, 16 runs (111 atoms): 6 to 34 s each on one shared H100.", "relaxations at each charge, in r²SCAN at the searches' cutoff, in our DFT code, 2 runs (111 atoms): 114 to 130 s each on one H100.", "relaxations at each charge, in r²SCAN at the searches' cutoff, in our DFT code, 9 runs (111 atoms): 182 to 761 s each on 4 vCPUs (AMD EPYC 9755).", "relaxations of the film with the guest taken out, in r²SCAN at the searches' cutoff, in our DFT code, 5 runs (110 atoms): 209 to 872 s each on 4 vCPUs (AMD EPYC 9755).", "single points in r²SCAN, with the search for lower states, in our DFT code, 5 runs (110 atoms): 104 to 262 s each on 8 vCPUs (AMD EPYC 9755).", "single points in r²SCAN, then r²SCAN+rVV10, then PBEsol, with the search for lower states, in our DFT code, 10 runs (110 to 111 atoms): 50 to 293 s each on 8 vCPUs (AMD EPYC, AMD EPYC 9755, Intel Xeon).", "single points in HSE06, then DD-PBE0, with the search for lower states, in our DFT code, 2 runs (110 atoms): 20 to 23 s each on one H200.", "single points in HSE06, then DD-PBE0, with the search for lower states, in our DFT code, 8 runs (111 atoms): 16 to 45 s each on one H100.", "the free atom in r²SCAN, in our DFT code (1 atoms): 70 s on 8 vCPUs (AMD EPYC).", "the free atom in r²SCAN+rVV10, in our DFT code (1 atoms): 98 s on 8 vCPUs (AMD EPYC).", "the free atom in PBEsol, in our DFT code (1 atoms): 54 s on 8 vCPUs (AMD EPYC).", "the free atom in HSE06, in our DFT code (1 atoms): 101 s on 8 vCPUs (AMD EPYC).", "the free atom in DD-PBE0, in our DFT code (1 atoms): 187 s on 8 vCPUs (AMD EPYC 9755).", "the guest's own crystal, relaxed in r²SCAN, in our DFT code (2 atoms): 36 s on 8 vCPUs (AMD EPYC).", "the guest's own crystal, relaxed in r²SCAN+rVV10, in our DFT code (2 atoms): 35 s on 8 vCPUs (AMD EPYC).", "the guest's own crystal, relaxed in PBEsol, in our DFT code (2 atoms): 18 s on 8 vCPUs (AMD EPYC)."]}